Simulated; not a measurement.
{"material": "amorphous SiO₂/largely crystalline HfO₂ with an oxide layer of 75% La and 25% Ac", "family": "dipole layers between amorphous silica and largely crystalline hafnia", "design": {"dopant": "Ac", "codopant": "La", "share": 75}, "added_cations_1e14_per_cm2": {"Ac": 1.81, "La": 5.44}, "method": "Learned potentials made this structure. NEP89 quenched the two films, and PET-MAD relaxed them, and then, with every mass set to 25 u, melted the middle of the stack at 5000 K, held it at 3200 K for 4.5 ps, cooled it to 1400 K in 9 ps and then to 100 K, and relaxed it. r²SCAN in our DFT code at 500 eV (PAW, Γ point, dipole correction) then relaxed it for up to 12 steps, towards 0.12 eV/Å. Atoms tagged 0 stayed where the potentials put them, and those tagged 2 moved as one body. The undoped stacks' and crystalline oxides' values were calculated beforehand in our DFT code, with the same PAW files. A threshold shift is the vacuum step of a blank, which is the same stack with a layer of HfO₂, less this stack's.", "check_against_measurements": {"summary": "This method missed its check against measured shifts twice. At first, against the stack with no layer, only three of La, Al, Y, Mg and Sc had the right sign, where four were asked. The blank was brought in after that, and Ti, Ta, Sr and three lanthanides were tried, the last with Y standing in for them in the melt. Differences between layers were then 0.32 V off (root mean square), where 0.25 was allowed and predicting no change gives 0.44. Against the blank, ten of the 11 shifts were too negative, and two of the three measured as positive weren't reproduced. The most negative shift was about twice the largest reported for it, and for the four new elements with negative measured shifts, differences were no better than predicting none. So the check supports a large change's direction, and not its size. Most measured doses are unknown, and two values are inferred from abstracts. The other elements, and the gap, thickness and energy, are unchecked.", "properties": {"threshold shift": {"bar": "missed, with differences between layers 0.32 V off, where 0.25 was allowed and predicting no change gives 0.44, and two of three measured positive shifts not reproduced", "least_change_taken_as_resolved": "0.75 V"}}}, "limits": "There is no silicon channel, gate metal or fixed charge, and the layer was put at the interface by hand. The potentials have no explicit long-range electrostatics. PET-MAD's energies favour large dipoles more than r²SCAN's do, so it probably exaggerates differences between layers. The slab's free faces can set its gap. The melt's height is fixed by an assumed volume for each oxide, which the added thickness mostly repeats.", "zero_of_the_shifts": "The blank only adds HfO₂ to HfO₂, which should shift nothing, yet its vacuum step lies 0.26 ± 0.05 V from that of the stack with no layer, for an unknown cause. So the zero of these shifts is unsure by about that much, and those from the blank were mostly more negative than the measured ones.", "cells": 128, "threshold_shift_V": {"mean": -0.598, "standard_error": 0.068}, "added_thickness_angstrom": {"mean": 3.039, "standard_error": 0.021}, "slab_gap_r2SCAN_plus_HSE06_opening_eV": {"mean": 4.9, "standard_error": 0.039}, "energy_per_cation_from_crystalline_oxide_eV": {"mean": -0.553, "standard_error": 0.031}, "single_cells_shifts_V": [0.94, -1.35, 0.69, -1.02, -1.05, -0.26, -0.25, -1.6, -0.06, -0.29, -0.86, -1.56, 0.29, -1.95, -1.5, 0.14, -2.01, -1.0, -1.41, -1.19, -0.42, -0.73, -0.58, -1.28, -1.49, 0.75, -0.49, -0.16, -1.52, -0.42, -0.33, -1.03, 0.11, -1.58, -0.07, -2.2, -1.19, -1.33, -0.04, -0.86, -0.39, 0.35, -1.49, -0.3, -1.13, -0.36, -0.96, 0.17, 0.71, -0.5, 0.38, -1.44, 0.27, -0.85, 0.29, -0.36, -1.26, 0.07, 0.65, -0.66, -0.71, -0.33, -0.41, -0.37, -0.34, -0.48, 0.62, 0.48, -0.87, 0.09, -0.2, 0.19, -0.19, -1.07, 0.5, -0.0, 0.37, -0.46, -2.14, -1.44, -0.55, 0.13, -0.42, -1.3, -0.69, -0.64, -2.42, 0.3, -1.25, -1.28, -0.36, -0.82, -0.4, -1.23, -1.48, -0.93, -1.83, -1.51, -0.87, -1.57, -1.7, -1.19, 0.42, -0.86, 0.28, -0.7, -0.39, 0.01, -0.88, -1.67, -1.48, -1.1, 0.77, -0.85, -0.66, -0.64, -0.49, 0.12, 0.41, -1.09, -0.01, -1.19, 1.09, -1.37, -0.98, 0.92, 0.58, -1.0], "report": "Means over 128 cells, each ± its standard error. Of its oxygens, 41% also bind Si and 59% Hf. Its depths have a standard deviation of 2.2 Å.\nLa: effective coordination number 5.2, with La–O bonds of 2.42 Å. Of its oxygens, 48% also bind Si and 54% Hf. Its depths have a standard deviation of 2.1 Å.\nAgainst the stack with no layer, Si–O–Si bridges change by −2.7 ± 0.2 a cell, and oxygens on just one Si by +5.4 ± 0.4. Against the blank, whose HfO₂ itself opens about two bridges, they change by −0.6 ± 0.2 and +1.3 ± 0.3.\nThickness added to the stack with no layer: +3.04 ± 0.02 Å. The melt was held 3.11 Å taller, by an assumed 42.8 Å³ for each added cation with its oxygen, so this thickness mostly repeats an input.\nGap of the whole slab: 4.90 ± 0.04 eV, against 5.09 in the blank. It is r²SCAN's mean of 3.92 eV, plus the 0.98 eV that HSE06 adds in 4 of the cells.\nIn r²SCAN the highest filled state lies 94% on O, with 29% in the two unmelted outer layers. In r²SCAN the lowest empty state lies 43% on O, 32% on Hf, 18% on La, with 49% in the two unmelted outer layers. A state's shares are as our DFT code divides it among the atoms, and another division would give other shares.\nEnergy to take in a cation from Ac₂O₃ (space group 164, relaxed in r²SCAN in VASP) and La₂O₃ (space group 164, relaxed in r²SCAN in VASP): −0.55 ± 0.03 eV. It includes what the fast quench leaves in the glass.\nr²SCAN's root mean square force on the melted atoms was 0.26 eV/Å before it relaxed them. The largest force left in a cell has a median of 0.10 eV/Å, and is at most 1.56.", "run_times": ["melt and quench of 2 cells with the learned potential PET-MAD, 64 runs (164 atoms): 1,995 to 6,386 s each on 4 vCPUs (AMD EPYC, Intel Xeon).", "r²SCAN relaxation in our DFT code, 128 runs (164 atoms): 280 to 3,078 s each on 16 vCPUs (AMD EPYC, Intel Xeon).", "HSE06 single point in our DFT code, 4 runs (164 atoms): 790 to 1,304 s each on 16 vCPUs (AMD EPYC, Intel Xeon)."]}